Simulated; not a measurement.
{"formula": "Rb2Tl4O7", "space_group": "P-31m", "property": "spin–orbit splittings at the band edges", "method": {"name": "r²SCAN with spin–orbit coupling", "program": "dft", "known_error": "In our tests on 11 semiconductors with no atom heavier than tellurium, r²SCAN's split-off energies were typically 5% under the measured ones (in Carrier and Wei, arXiv:cond-mat/0403409), while its gaps are usually too narrow, and its spin splittings have had only one test against measurement (Sakano et al., arXiv:1205.3005)."}, "notes": ["The bands, and so the gap, were made self-consistent with spin–orbit coupling, with no atom moved.", "The crystal has an inversion, which with time reversal keeps every level twofold, so no band's spins are split."], "caution": "The crystal's structure or ground state is in some doubt; see the notes after the results.", "values": {"r²SCAN_gap_without_the_coupling_eV": 0.41, "r²SCAN_gap_with_the_coupling_eV": 0.36, "valence_top_at": "A", "conduction_bottom_at": "Γ", "valence_spin_splitting_meV": 0, "valence_spin_splitting_coefficient_α_eV_Å": 0, "conduction_spin_splitting_meV": 0, "conduction_spin_splitting_coefficient_α_eV_Å": 0}, "structure": {"cell": {"a": 5.871, "c": 7.504}, "sites": [["Rb", "2c", "1/3", "2/3", 0], ["Tl", "2d", "1/3", "2/3", 0.5], ["Tl", "2e", 0, 0, 0.2813], ["O", "1a", 0, 0, 0], ["O", "6k", 0.3638, 0, 0.3267]], "relaxed_in": "r²SCAN", "starting_structure": "a calculated one, made by putting other elements into a structure from the Materials Project or the Crystallography Open Database and relaxing it with the learned potential PET-OMat"}, "ground_state": {"method": "r²SCAN", "program": "dft", "energy_above_hull_meV_per_atom": 20, "magnetic_order": "none"}, "notes_on_the_results": {"notes": ["Without the coupling, neither edge is a threefold level that lies clear of the other bands, so no split-off energy is given.", "The remaining notes are on the crystal's structure and ground state.", "In r²SCAN, a gap as narrow as this crystal's is often half the real one, or less."]}, "run_times": {"this_property": ["r²SCAN+SOC single point with band energies (13 atoms, 81 k-points, with a search for the band edges over many further k-points): 21 s on 16 vCPUs (Intel Xeon)."]}}